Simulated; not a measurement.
{"formula": "Tl2FeCrF6", "space_group": "I4/mmm", "property": "band gap", "method": {"name": "HSE06, without phonons or spin–orbit coupling, but for the values that name the coupling", "program": "dft", "known_error": "In our tests on 44 magnetic insulators of 3d metals, HSE06 missed the measured gap, mostly an edge of absorption, by 0.7 eV on average, and was usually too wide."}, "notes": ["Whether the gap is direct is judged in the zone of the magnetic cell, which is twice as large as the crystal's primitive cell and folds its bands.", "Excitations within a partly filled d shell can absorb light far below this gap.", "That is with the moments along c, and is only an estimate, since a magnet's band edges may be other states in the two methods.", "The remaining notes are on the crystal's structure and ground state.", "r²SCAN+U can choose the wrong magnetic order, or give one to a crystal that really has none."], "caution": "The crystal's structure or ground state is in some doubt; see the notes after the results.", "structure": {"cell": {"a": 5.841, "c": 8.855}, "sites": [["Tl", "4d", 0, 0.5, 0.25], ["Fe", "2a", 0, 0, 0], ["Cr", "2b", 0, 0, 0.5], ["F", "4e", 0, 0, 0.2233], ["F", "8h", 0.2593, 0.2593, 0]], "relaxed_in": "r²SCAN+U (U = 2.5 eV on Fe and 1 eV on Cr)", "starting_structure": "a calculated one from the Alexandria database"}, "values": {"band_gap_eV": 2.72, "gap_type": "direct", "least_direct_gap_eV": 2.72, "band_gap_with_spin_orbit_eV": 2.57, "sizes_of_the_largest_moments_within_atomic_spheres_μB": {"Fe": 3.43, "Cr": 3.13}}, "ground_state": {"method": "r²SCAN+U", "program": "dft", "energy_above_hull_meV_per_atom": 38, "band_gap_eV": 1.49, "band_gap_with_spin_orbit_eV": 1.34, "magnetic_order": "antiferromagnetic"}, "notes_on_the_results": {"notes": ["The gap with spin–orbit coupling is HSE06's, less the 0.15 eV that the coupling takes from the gap in r²SCAN+U on this structure.", "The remaining notes are on the crystal's structure and ground state.", "The lowest calculated mixture of competing phases rests on the fitted energy of Fe, with which that metal's compounds are usually off by 0.1 eV for each of its atoms, and seldom by over 0.3. Alloys and other metal-rich compounds of Fe are left out in r²SCAN+U, and one of them might lower the mixture."]}, "run_times": {"this_property": ["HSE06 single point (20 atoms, 32 k-points, spin-polarised): 24 s on 16 vCPUs (AMD EPYC)."]}}